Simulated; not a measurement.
{"formula": "Sr2CoRuO6", "space_group": "C2/m", "property": "electric field gradients and quadrupole couplings", "method": {"name": "r²SCAN+U (U = 2.3 eV on Co)", "program": "dft", "known_error": "In our tests on 74 crystals, none a known magnet or with a U, 83 quadrupole couplings lay typically 10% from the measured ones, but small ones can be far off, and in four salts with nearly degenerate d orbitals Fe's Mössbauer splittings were mostly 1.6 to 3 times too large."}, "notes": ["The gradients are for atoms at rest. Vzz is the tensor's principal value of largest size. A coupling is the size of eQVzz/h, for the isotope's tabulated quadrupole moment Q (Stone, IAEA, INDC(NDS)-0833, 2021). A site's number counts its element's sites in the structure's order.", "The gradients are those of the magnetic state, whose order, uneven filling of the orbitals or slight distortion can give a site a gradient or an asymmetry that the structure's symmetry forbids. Where it makes a site's atoms differ, the largest is given. An NQR line leaves out the hyperfine field of that order, which would split it.", "The remaining notes are on the crystal's structure and ground state.", "r²SCAN+U can choose the wrong magnetic order, or give one to a crystal that really has none."], "caution": "The crystal's structure or ground state is in some doubt; see the notes after the results.", "structure": {"cell": {"a": 7.563, "b": 8.01, "c": 5.456, "beta": 133.59}, "sites": [["Sr", "4g", 0, 0.2493, 0], ["Co", "2c", 0, 0, 0.5], ["Ru", "2d", 0, 0.5, 0.5], ["O", "4h", 0, 0.2575, 0.5], ["O", "4i", 0.2135, 0, 0.4365], ["O", "4i", 0.2884, 0, 0.0131]], "relaxed_in": "r²SCAN+U (U = 2.3 eV on Co)", "starting_structure": "a calculated one from the Alexandria database"}, "values": {"sites": {"Sr": {"Vzz_1e21_V_per_m2": -1.97, "asymmetry": 0.71, "isotope": "87Sr", "quadrupole_coupling_size_MHz": 14.6, "highest_NQR_line_MHz": 2.32}, "Co": {"Vzz_1e21_V_per_m2": 11.9, "asymmetry": 0.08, "Vzz_axis": "towards a neighbouring O", "isotope": "59Co", "quadrupole_coupling_size_MHz": 121, "highest_NQR_line_MHz": 26.0}, "Ru": {"Vzz_1e21_V_per_m2": 4.9, "asymmetry": 0.3, "isotope": "101Ru", "quadrupole_coupling_size_MHz": 54.5, "highest_NQR_line_MHz": 16.1}, "O1": {"Vzz_1e21_V_per_m2": 8.57, "asymmetry": 0.21, "isotope": "17O", "quadrupole_coupling_size_MHz": 5.3, "highest_NQR_line_MHz": 1.58}, "O2": {"Vzz_1e21_V_per_m2": 7.23, "asymmetry": 0.0, "isotope": "17O", "quadrupole_coupling_size_MHz": 4.48, "highest_NQR_line_MHz": 1.34}, "O3": {"Vzz_1e21_V_per_m2": 8.54, "asymmetry": 0.19, "isotope": "17O", "quadrupole_coupling_size_MHz": 5.28, "highest_NQR_line_MHz": 1.57}}}, "ground_state": {"method": "r²SCAN+U", "program": "dft", "energy_above_hull_meV_per_atom": 0, "magnetic_order": "antiferromagnetic", "kind_of_order_is_decided_in_this_method": false}, "notes_on_the_results": {"notes": ["By Löwdin's projections, Co's d orbitals hold 6.90 electrons, and dxy + dx²−y² − (dxz + dyz)/2 − dz² is +0.64, with z along the axis of Vzz. These counts move charge from anions to cations, so they compare only between sites with like neighbours, and to about 0.03 electron. A positive imbalance makes Vzz more positive, but uneven p orbitals, which aren't counted, often outweigh it.", "The remaining notes are on the crystal's structure and ground state.", "The crystal's relaxation began in space group P2_1/c with 20 atoms in the primitive cell, and ended within 0.03 Å of the higher symmetry of space group C2/m.", "The electrons with a U may settle in several states, and this is the lowest that a search found in this cell.", "The crystal has moments on Ru, which has no U, and in our tests on such compounds the gap in r²SCAN+U was typically a third of HSE06's.", "The ground state leaves out spin–orbit coupling, which is strong on Ru, and can change or remove the moments, and with them the order and any gap."]}, "run_times": {"this_property": ["r²SCAN+U single point with electric field gradients (20 atoms, 192 k-points, spin-polarised): 61 s on 16 vCPUs (AMD EPYC).", "r²SCAN+U single point (20 atoms, 192 k-points, spin-polarised): 86 s on 16 vCPUs (AMD EPYC).", "Together these used 39 vCPU-minutes."]}}